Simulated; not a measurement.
{"formula": "CsPb2Br5", "space_group": "I4/mcm", "property": "the elastic constants, and the bulk, shear and Young's moduli", "method": {"name": "small strains, starting from the crystal as relaxed in vdW-DF3-opt2", "program": "VASP 6.6.1", "run_in": "vdW-DF3-opt2", "as_run": ["VASP strained the relaxed crystal, in vdW-DF3-opt2."], "by_quantity": ["bulk modulus: vdW-DF3-opt2, Hill's mean"], "in_general": "The cell is strained slightly along each independent direction, its atoms are relaxed, and the elastic constants are read from the stresses, in the ground state's own method and magnetic order. The moduli are Hill's means for a dense polycrystal at 0 K. They say how a perfect crystal gives at first, and nothing of when it yields or breaks. Our DFT code, VASP or ABINIT gives the forces and stresses, and our own scripts fit the constants to them. Outside our DFT code they also relax the atoms, and they correct VASP's stress for its cutoff."}, "notes": ["VASP strained the relaxed crystal, in vdW-DF3-opt2."], "values": {"bulk_modulus_in_GPa": 19, "shear_modulus_in_GPa": 11, "Young's_modulus_in_GPa": 28}, "structure": {"cell": {"a": 8.463, "c": 14.816}, "sites": [["Cs", "4a", 0, 0, 0.25], ["Pb", "8h", 0.1637, 0.6637, 0], ["Br", "4c", 0, 0, 0], ["Br", "16l", 0.1512, 0.6512, 0.3676]], "relaxed_in": "vdW-DF3-opt2", "starting_structure": "a calculated one from the Materials Project"}, "notes_on_the_results": {"notes": ["Elastic constants in GPa (atoms relaxed under strains of about 1%, x along a and y in the plane of a and b): C₁₁ = 39.3, C₁₂ = 22.6, C₁₃ = 10.6, C₃₃ = 20.9, C₄₄ = 11.2, C₆₆ = 18.0.", "A polycrystal, by Hill's mean: bulk modulus 19.1 GPa, shear modulus 11.2 GPa, Young's modulus 28.2 GPa, Poisson's ratio 0.25."]}, "run_times": {"this_calculation": ["The learned potential PET-OMat, finite-difference Hessian to precondition DFT's relaxation, 5 runs (16 atoms): 15 to 16 s each on 4 vCPUs (Intel Xeon), summing to 78 s.", "VASP, vdW-DF3-opt2 relaxation in a fixed cell for the elastic constants, 5 runs (16 atoms, 32 k-points): from 1.9 min (2 steps) to 4.7 min (3 steps) on 32 vCPUs, summing to 17 min.", "Together these used 9.0 vCPU-hours."]}}